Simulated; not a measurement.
{"formula": "LiNbO3", "space_group": "R-3", "property": "point defect", "of": {"defect": "Mn on Li's site"}, "method": {"name": "DD-RSH-CAM supercell at one k-point, with the atoms held where r²SCAN left them after a search in PBEsol, and corrected for its size", "program": "VASP 6.6.1, with our DFT code for the band gap and the permittivities, and pydefect 0.10.1 for the correction", "known_error": "Only four levels of V to Ni in semiconductors were checked, which were 0.5 eV from measured ones on average and up to 1.2."}, "notes": ["Charges from +6 to −4 were calculated, in a supercell of 80 atoms whose images lie 10.4 Å apart. There, at one mean-value k-point, away from Γ, VASP relaxed 65 defect structures with PBEsol, and then, with r²SCAN, the best at each charge that the defect held. A relaxation stops, often at its first step in the second functional, once it is predicted to gain under 4 meV more in the first or 8 meV in the second, and that gain is counted. One that runs out of steps may have up to 50 meV left. The size correction (after Kumagai and Oba) uses a static permittivity of 11 to 27 by axis.", "Only the nearest neighbours are listed, so longer bonds may be left out.", "The remaining notes are on the crystal's structure and ground state.", "A real form can lie above another if it is made at high pressure or temperature. DFT can also misrank two forms, as r²SCAN puts rutile above anatase, and hcp Co above bcc.", "In a wide-gap oxide of Ti, V, Nb, Ta, Mo or W, the gap in r²SCAN is typically 0 to 15% below the measured edge of absorption, by our tests."], "caution": "Some of these results are doubtful; see the notes after them.", "values": {"host_band_gap_eV": 6.84, "stable_charges": null, "transition_levels": [{"charges": "+5/+4", "above_valence_band_eV": null, "below_conduction_band_eV": null}, {"charges": "+4/+3", "above_valence_band_eV": null, "below_conduction_band_eV": null}, {"charges": "+3/+2", "above_valence_band_eV": null, "below_conduction_band_eV": null}, {"charges": "+2/+1", "above_valence_band_eV": null, "below_conduction_band_eV": null}, {"charges": "+1/-3", "above_valence_band_eV": null, "below_conduction_band_eV": null}]}, "structure": {"cell": {"a": 5.209, "c": 14.218}, "sites": [["Li", "6c", 0, 0, 0.1432], ["Nb", "6c", 0, 0, 0.3562], ["O", "18f", 0.0289, 0.3173, 0.2556]], "relaxed_in": "r²SCAN", "starting_structure": "a measured one from the Crystallography Open Database"}, "ground_state": {"method": "r²SCAN", "program": "our DFT code", "energy_above_hull_meV_per_atom": 31, "magnetic_order": "none"}, "notes_on_the_results": {"notes": ["VASP then ran DD-RSH-CAM on eleven of the defect's structures and on the perfect cell, with the atoms held. Those are the states that were stable in r²SCAN or might become so, with any other spin that lay lowest in PBEsol but that neither of the two could hold, and the hybrid hasn't tested any other charge. The valence-band top is the perfect cell's highest level, moved by r²SCAN's step from its k-point to the true top, and the gap of 6.8 eV is DD-RSH-CAM's by our DFT code. DD-RSH-CAM's share of exact exchange falls from 100% at short range to 24% at long range, which is the inverse of the crystal's electronic permittivity, and is half way between at 0.3 Å. Where a band edge is made of d levels whose shell isn't full, DD-RSH-CAM's gap can be far too wide: by 1 to 3 eV in the monoxides from MnO to NiO (Liu et al., 2020, J. Phys.: Condens. Matter 32, 015502). In our tests it is 0.7 eV too wide in TiO₂, whose shell is empty, and in LiCoO₂, whose cobalt has no moment, it is 6.5 eV where HSE06 gives 4.2.", "As the Fermi level rises through the gap, the defect's charge seems to go from +5 to +4, then +3, then +2, then +1, then −3. (+5/+4) isn't settled, and came out 0.58 eV above the valence-band top and 6.26 eV below the conduction-band bottom. (+4/+3) isn't settled, and came out 0.64 eV above the valence-band top and 6.20 eV below the conduction-band bottom. (+3/+2) isn't settled, and came out 1.55 eV above the valence-band top and 5.30 eV below the conduction-band bottom. (+2/+1) isn't settled, and came out 2.65 eV above the valence-band top and 4.20 eV below the conduction-band bottom. (+1/−3) isn't settled, and came out 5.55 eV above the valence-band top and 1.29 eV below the conduction-band bottom. It takes more than one electron at once (negative U), and there the charge 0 lies 0.11 eV higher, −1 lies 0.15 eV higher and −2 lies 0.02 eV higher.", "Counting from the valence-band top, the study from r²SCAN's energies, in HSE06's gap of 5.5 eV, has (+6/+5) at 0.13 eV; (+5/+4) at 0.41 eV; (+4/+3) at 0.43 eV; (+3/+2) at 2.27 eV; (+2/+1) at 2.66 eV; (+1/−2) at 4.63 eV; (−2/−3) at 4.67 eV; (−3/−4) at 5.27 eV. That puts (+6/+5) 5.37 eV, (+5/+4) 5.09 eV, (+4/+3) 5.07 eV, (+3/+2) 3.22 eV, (+2/+1) 2.84 eV, (+1/−2) 0.87 eV, (−2/−3) 0.82 eV and (−3/−4) 0.23 eV below HSE06's conduction-band bottom.", "At a charge of +4, with two unpaired electrons and 69% of the atoms' spin on one Mn, it has 6 O at 1.78 to 2.04 Å, where Li had 6 O at 2.14 to 2.25 Å. At a charge of +5, with one unpaired electron and 57% of the atoms' spin on one Mn, it has 6 O at 1.68 to 2.04 Å, where Li had 6 O at 2.14 to 2.25 Å. At a charge of +3, with three unpaired electrons and 87% of the atoms' spin on one Mn, it has 6 O at 1.90 to 1.98 Å, where Li had 6 O at 2.14 to 2.25 Å. At a charge of +2, with four unpaired electrons and 94% of the atoms' spin on one Mn, it has 6 O at 1.93 to 2.21 Å, where Li had 6 O at 2.14 to 2.25 Å. At a charge of +1, with five unpaired electrons and 96% of the atoms' spin on one Mn, it has 6 O at 2.09 to 2.21 Å, where Li had 6 O at 2.14 to 2.25 Å.", "At a charge of +5, DD-RSH-CAM leaves a force of 6.5 eV/Å, net of any in the perfect cell, on an atom, so that state might gain up to some tenths of an eV by relaxing.", "Where Mn has a partly filled d or f shell, its levels are less sure, since its structures and spins come from semilocal functionals, and a hybrid too can misplace such a shell. At a charge of +5 the host's own atoms have taken moments in the hybrid, which the runs without spin lack. That can make it far too stable, so these levels and energies can't be trusted. At a charge of +5 the correction for the cell's size is 2.1 eV. It takes the charge as a point, and hasn't been tested here at so high a charge, so what rests on that state is less sure than usual.", "The remaining notes are on the crystal's structure and ground state.", "The crystal lies 31 meV per atom above another structure of this formula, a measured one (COD 2101175) in space group R3c."]}, "run_times": {"this_property": ["Our DFT code, r²SCAN DFPT permittivity and Born charges with their ground state (10 atoms, 98 k-points, further k-points of its own for the field's response): 5 s on 16 vCPUs (AMD EPYC).", "Our DFT code, RPA@r²SCAN dielectric matrix at one q-point with its ground state (10 atoms, 4 k-points, 1,000 empty bands, 150 eV screening cutoff): 8 s on 16 vCPUs (AMD EPYC).", "Our DFT code, DD-RSH-CAM single point (10 atoms, 4×4×4 k-mesh): 18 s on 16 vCPUs (AMD EPYC).", "Our DFT code, DD-RSH-CAM's screened stand-in single point with band energies (10 atoms, 4×4×4 k-mesh, bands at 3 k-points): 26 s on 16 vCPUs (AMD EPYC).", "Our DFT code, r²SCAN single point (10 atoms, 98 k-points): 4 s on 4 vCPUs (AMD EPYC).", "Our DFT code, HSE06 single point with band energies (10 atoms, 4×4×4 k-mesh, bands at 3 k-points): 20 s on 16 vCPUs (AMD EPYC).", "Our DFT code, r²SCAN single point with band energies (10 atoms, 196 k-points, bands at 4 k-points): 6 s on 4 vCPUs (AMD EPYC).", "Our DFT code, r²SCAN DFPT Γ-point phonons, permittivity and Born charges with their ground state (10 atoms, 98 k-points, further k-points of its own for the field's response): 13 s on 16 vCPUs (AMD EPYC).", "pydefect, finite-size charge corrections, 80 runs: 2 to 4 s each on 4 vCPUs, summing to 3.5 min.", "Its runs, timed or not, include those on the perfect crystal, and the semilocal search for the defect's structures."]}}